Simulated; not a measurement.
{"material": "amorphous SiO₂/largely crystalline HfO₂ with an oxide layer of 75% La and 25% Rb", "family": "dipole layers between amorphous silica and largely crystalline hafnia", "design": {"dopant": "Rb", "codopant": "La", "share": 75}, "added_cations_1e14_per_cm2": {"La": 5.44, "Rb": 1.81}, "method": "Learned potentials made this structure. NEP89 quenched the two films, and PET-MAD relaxed them, and then, with every mass set to 25 u, melted the middle of the stack at 5000 K, held it at 3200 K for 4.5 ps, cooled it to 1400 K in 9 ps and then to 100 K, and relaxed it. r²SCAN at 500 eV (PAW, Γ point, dipole correction) then relaxed it for up to 12 steps, towards 0.12 eV/Å. Atoms tagged 0 stayed where the potentials put them, and those tagged 2 moved as one body. The undoped stacks' and crystalline oxides' values were calculated beforehand in the DFT code, with the same PAW files. A threshold shift is the vacuum step of a blank, which is the same stack with a layer of HfO₂, less this stack's.", "check_against_measurements": "This method missed its check: for six elements, differences between mean shifts were 0.32 V off, where 0.25 was allowed and predicting no change gives 0.44. That supports a large change's direction, and not its size. The other quantities are unchecked. No measured shift was compared for Rb.", "limits": "There is no silicon channel, gate metal or fixed charge, and the layer was put at the interface by hand. The potentials have no explicit long-range electrostatics. PET-MAD's energies favour large dipoles more than r²SCAN's do, so it probably exaggerates differences between layers. The slab's free faces can set its gap. The melt's height is fixed by an assumed volume for each oxide, which the added thickness mostly repeats.", "note": "This is one small glass. Its step scatters from glass to glass by 0.6 to 1.2 V, depending on the layer, so only the mean of many is a prediction. A state's shares are as the DFT code divides it among the atoms, and another division would give other shares.", "zero_of_the_shifts": "The blank only adds HfO₂ to HfO₂, which should shift nothing, yet its vacuum step lies 0.26 ± 0.05 V from that of the stack with no layer, for an unknown cause. So the zero of these shifts is unsure by about that much, and those from the blank were mostly more negative than the measured ones.", "threshold_shift_of_all_cells_V": {"mean": -1.153, "standard_error": 0.085, "cells": 126, "mean_from_the_stack_with_no_layer": -0.885}, "r2SCAN": {"vacuum_step_hafnia_less_silica_eV": 0.118, "slab_gap_eV": 3.528, "highest_filled_state_shares": {"O": 0.95, "Si": 0.0, "Hf": 0.05, "La": 0.0, "Rb": 0.0}, "lowest_empty_state_shares": {"O": 0.57, "Si": 0.35, "Hf": 0.01, "La": 0.06, "Rb": 0.01}, "threshold_shift_V": -1.726, "largest_force_left_eV_per_angstrom": 0.111, "dopants": {"La": {"effective_coordination_number": 5.48, "oxygen_bond_angstrom": 2.441, "share_of_its_oxygens_on_Si": 0.59, "share_of_its_oxygens_on_Hf": 0.63}, "Rb": {"effective_coordination_number": 6.65, "oxygen_bond_angstrom": 3.013, "share_of_its_oxygens_on_Si": 0.35, "share_of_its_oxygens_on_Hf": 0.76}}, "Si_O_Si_bridges": 40, "oxygens_on_one_Si": 16, "O_O_bonds": 0}, "structure_from_the_learned_potentials": {"cell_angstrom": [10.5, 10.5, 29.0], "elements": "O O O Si O Si O Si O O O Si Si O Si O Si O O Si O O O Si Si O O O Si Si O Si O Si O Si O Si O Si O O Si O Si O O O O Si O O O O O O O O O O Si O Si O Si O O O O O Si O Hf Hf O Hf O O O O O O Hf O Hf Hf O Hf O Hf O O O O O Hf Hf Hf O O Hf O Hf O O O O Hf Hf O O O Hf O O O Hf O O Hf O O O Hf O O O O O O Hf O Hf O O O Hf O O Hf O O Hf O O O O O La O La La O La O La La O Rb Rb O O", "tags": "111010011010001111101001000000111001010101100100101101010011110010001110222112122122121111221112111212121121212122121122212221212111212212121221111111111111111111", "positions_angstrom": [[3.999, 4.443, 11.536], [3.042, 2.119, 12.353], [3.747, 0.007, 9.084], [3.048, 6.274, 8.238], [5.457, 5.611, 9.588], [3.704, 4.766, 5.773], [3.866, 1.414, 7.283], [2.612, 0.644, 12.944], [3.796, 7.828, 13.889], [5.513, 8.206, 5.158], [6.256, 5.397, 12.149], [8.765, 9.824, 6.091], [5.03, 0.634, 8.1], [2.208, 0.648, 5.334], [10.317, 6.308, 14.911], [7.979, 9.63, 11.488], [5.642, 7.07, 8.834], [0.821, 7.404, 11.454], [8.279, 1.837, 9.707], [8.962, 6.721, 6.282], [2.233, 0.857, 14.511], [8.94, 5.704, 7.562], [10.147, 10.12, 5.246], [4.264, 8.567, 12.535], [7.987, 1.631, 8.077], [7.657, 6.452, 5.311], [0.04, 3.918, 8.719], [5.44, 9.821, 7.208], [5.764, 9.775, 5.601], [8.961, 4.293, 8.358], [1.214, 0.182, 12.273], [7.195, 8.226, 11.348], [1.214, 1.23, 9.031], [3.611, 1.467, 5.683], [2.461, 5.691, 5.17], [2.313, 5.645, 16.55], [8.666, 0.412, 7.28], [7.824, 3.093, 10.672], [1.766, 6.825, 7.416], [2.035, 10.326, 8.722], [6.324, 6.992, 7.355], [8.294, 4.471, 9.828], [2.672, 3.553, 11.642], [6.371, 1.542, 8.15], [6.106, 6.777, 5.75], [2.045, 4.586, 17.751], [8.414, 3.063, 7.428], [5.112, 5.533, 5.347], [0.314, 7.767, 14.469], [1.471, 6.856, 5.808], [6.526, 7.974, 9.839], [1.706, 9.049, 9.678], [4.819, 0.511, 5.006], [9.921, 2.568, 15.696], [8.879, 8.308, 6.687], [6.19, 3.24, 10.642], [3.632, 4.993, 7.393], [3.628, 3.132, 5.36], [3.482, 7.956, 11.282], [10.441, 2.67, 11.007], [2.094, 7.701, 10.507], [3.898, 10.158, 12.712], [1.202, 9.896, 5.753], [1.726, 8.403, 5.273], [5.461, 4.696, 10.943], [1.096, 9.805, 7.357], [4.09, 7.516, 8.436], [7.354, 10.024, 5.274], [8.307, 3.363, 12.205], [2.239, 3.368, 10.075], [0.814, 2.692, 9.666], [10.402, 6.494, 5.54], [4.076, 9.354, 23.56], [9.333, 9.35, 23.572], [5.223, 0.602, 23.994], [3.839, 8.213, 18.451], [4.539, 1.01, 16.611], [0.297, 2.35, 22.175], [7.708, 9.013, 17.675], [5.548, 5.853, 22.175], [5.219, 4.104, 23.989], [5.859, 8.386, 12.334], [4.072, 5.851, 23.559], [8.079, 2.35, 21.989], [7.546, 7.234, 16.732], [1.414, 0.602, 22.457], [9.272, 6.388, 16.148], [1.89, 5.751, 19.636], [7.258, 0.89, 16.258], [8.684, 5.82, 20.016], [0.3, 9.351, 22.177], [8.074, 5.853, 21.988], [9.346, 1.878, 18.205], [6.804, 4.49, 20.37], [5.172, 3.928, 18.033], [1.409, 7.6, 22.453], [7.492, 9.156, 19.707], [9.231, 1.884, 20.202], [6.807, 7.363, 20.302], [2.783, 0.606, 23.933], [9.21, 0.805, 16.415], [10.476, 7.596, 23.987], [5.721, 5.458, 19.05], [5.218, 7.602, 23.99], [1.506, 4.241, 12.526], [7.577, 0.63, 20.191], [8.037, 0.602, 23.95], [7.403, 4.872, 13.635], [4.073, 2.351, 23.562], [5.402, 9.478, 18.798], [2.822, 5.848, 21.97], [7.717, 5.782, 18.222], [1.41, 4.1, 22.455], [2.828, 9.362, 21.972], [9.694, 0.192, 14.481], [5.554, 9.354, 22.18], [4.875, 7.162, 15.416], [9.532, 5.366, 13.783], [2.779, 4.103, 23.928], [9.331, 2.347, 23.572], [0.294, 5.848, 22.172], [1.513, 7.71, 20.272], [8.034, 7.602, 23.945], [6.664, 4.102, 22.471], [10.476, 4.098, 23.99], [0.365, 0.584, 20.252], [2.826, 2.349, 21.971], [2.372, 9.548, 18.434], [2.78, 7.604, 23.922], [2.282, 7.121, 17.233], [0.528, 9.297, 19.357], [10.451, 5.929, 18.991], [9.328, 5.848, 23.571], [9.295, 8.277, 19.695], [8.033, 4.101, 23.945], [8.083, 9.359, 21.989], [5.859, 10.07, 16.846], [10.48, 0.599, 23.992], [3.903, 6.391, 19.407], [6.668, 0.603, 22.474], [6.434, 8.584, 15.486], [5.553, 2.352, 22.181], [6.663, 7.603, 22.472], [5.556, 6.934, 17.448], [6.585, 3.371, 14.451], [10.484, 9.899, 17.364], [1.573, 4.048, 20.4], [4.086, 8.798, 16.468], [10.236, 5.354, 11.403], [6.631, 6.091, 15.091], [9.954, 9.094, 12.593], [10.045, 4.085, 17.565], [3.704, 5.436, 15.728], [1.788, 9.448, 15.947], [2.321, 6.248, 9.723], [0.069, 2.216, 13.498], [4.948, 3.108, 16.015], [1.042, 5.396, 15.526], [6.551, 0.791, 13.233], [3.438, 1.891, 19.357], [8.326, 7.133, 11.833], [9.281, 3.87, 19.916]]}, "structure_after_r2SCAN": {"cell_angstrom": [10.5, 10.5, 29.0], "elements": "O O O Si O Si O Si O O O Si Si O Si O Si O O Si O O O Si Si O O O Si Si O Si O Si O Si O Si O Si O O Si O Si O O O O Si O O O O O O O O O O Si O Si O Si O O O O O Si O Hf Hf O Hf O O O O O O Hf O Hf Hf O Hf O Hf O O O O O Hf Hf Hf O O Hf O Hf O O O O Hf Hf O O O Hf O O O Hf O O Hf O O O Hf O O O O O O Hf O Hf O O O Hf O O Hf O O Hf O O O O O La O La La O La O La La O Rb Rb O O", "tags": "111010011010001111101001000000111001010101100100101101010011110010001110222112122122121111221112111212121121212122121122212221212111212212121221111111111111111111", "positions_angstrom": [[4.03, 4.512, 11.5], [3.126, 2.158, 12.231], [3.752, 0.004, 9.076], [3.048, 6.274, 8.238], [5.498, 5.632, 9.563], [3.704, 4.766, 5.773], [3.866, 1.414, 7.283], [2.735, 0.675, 12.825], [3.808, 7.918, 13.77], [5.513, 8.206, 5.158], [6.314, 5.44, 12.105], [8.765, 9.824, 6.091], [5.03, 0.634, 8.1], [2.208, 0.648, 5.334], [10.329, 6.358, 14.819], [8.045, 9.679, 11.383], [5.648, 7.093, 8.828], [0.94, 7.422, 11.497], [8.284, 1.86, 9.699], [8.962, 6.721, 6.282], [2.353, 0.906, 14.387], [8.94, 5.704, 7.562], [10.147, 10.12, 5.246], [4.367, 8.623, 12.438], [7.987, 1.631, 8.077], [7.657, 6.452, 5.311], [0.04, 3.918, 8.719], [5.44, 9.821, 7.208], [5.764, 9.775, 5.601], [8.961, 4.293, 8.358], [1.362, 0.162, 12.154], [7.273, 8.27, 11.25], [1.242, 1.243, 8.994], [3.611, 1.467, 5.683], [2.461, 5.691, 5.17], [2.329, 5.671, 16.382], [8.666, 0.412, 7.28], [7.833, 3.121, 10.663], [1.766, 6.825, 7.416], [2.045, 10.326, 8.723], [6.324, 6.992, 7.355], [8.29, 4.491, 9.809], [2.72, 3.596, 11.568], [6.371, 1.542, 8.15], [6.106, 6.777, 5.75], [2.038, 4.672, 17.624], [8.414, 3.063, 7.428], [5.112, 5.533, 5.347], [0.331, 7.813, 14.374], [1.471, 6.856, 5.808], [6.552, 8.037, 9.765], [1.711, 9.04, 9.66], [4.819, 0.511, 5.006], [9.968, 2.592, 15.582], [8.879, 8.308, 6.687], [6.201, 3.261, 10.632], [3.632, 4.993, 7.393], [3.628, 3.132, 5.36], [3.598, 8.005, 11.172], [10.499, 2.645, 10.983], [2.168, 7.721, 10.502], [4.05, 10.23, 12.574], [1.202, 9.896, 5.753], [1.726, 8.403, 5.273], [5.501, 4.732, 10.924], [1.096, 9.805, 7.357], [4.09, 7.516, 8.436], [7.354, 10.024, 5.274], [8.356, 3.399, 12.166], [2.272, 3.408, 10.003], [0.851, 2.701, 9.64], [10.402, 6.494, 5.54], [3.935, 9.345, 23.387], [9.191, 9.34, 23.399], [5.081, 0.592, 23.821], [3.813, 8.259, 18.308], [4.571, 1.085, 16.576], [0.155, 2.34, 22.002], [7.655, 9.05, 17.544], [5.407, 5.844, 22.002], [5.077, 4.095, 23.816], [5.958, 8.397, 12.265], [3.931, 5.842, 23.386], [7.937, 2.34, 21.816], [7.518, 7.262, 16.611], [1.272, 0.592, 22.284], [9.261, 6.442, 16.032], [1.844, 5.756, 19.53], [7.278, 0.859, 16.022], [8.621, 5.837, 19.876], [0.158, 9.342, 22.004], [7.932, 5.844, 21.815], [9.269, 1.898, 18.052], [6.68, 4.47, 20.214], [5.113, 4.007, 17.861], [1.267, 7.591, 22.28], [7.408, 9.16, 19.582], [9.126, 1.909, 20.05], [6.701, 7.351, 20.134], [2.641, 0.597, 23.76], [9.213, 0.837, 16.278], [10.334, 7.586, 23.814], [5.658, 5.51, 18.915], [5.077, 7.592, 23.818], [1.555, 4.266, 12.46], [7.501, 0.637, 20.002], [7.895, 0.592, 23.778], [7.457, 4.916, 13.598], [3.932, 2.342, 23.389], [5.362, 9.517, 18.682], [2.68, 5.839, 21.798], [7.663, 5.8, 18.082], [1.268, 4.09, 22.282], [2.686, 9.353, 21.799], [9.813, 0.212, 14.362], [5.412, 9.345, 22.007], [4.845, 7.21, 15.309], [9.559, 5.436, 13.672], [2.638, 4.093, 23.755], [9.189, 2.338, 23.399], [0.152, 5.839, 21.999], [1.408, 7.709, 20.125], [7.892, 7.593, 23.772], [6.523, 4.093, 22.298], [10.334, 4.089, 23.817], [0.243, 0.577, 20.094], [2.685, 2.34, 21.798], [2.308, 9.548, 18.296], [2.638, 7.594, 23.75], [2.341, 7.19, 16.952], [0.448, 9.296, 19.208], [10.402, 5.949, 18.858], [9.186, 5.838, 23.398], [9.213, 8.285, 19.536], [7.891, 4.091, 23.772], [7.941, 9.35, 21.816], [5.858, 10.103, 16.72], [10.338, 0.589, 23.819], [3.829, 6.44, 19.255], [6.527, 0.593, 22.302], [6.413, 8.604, 15.351], [5.411, 2.342, 22.008], [6.522, 7.593, 22.299], [5.505, 6.994, 17.322], [6.68, 3.401, 14.393], [10.434, 9.918, 17.223], [1.455, 4.033, 20.22], [4.098, 8.899, 16.335], [10.286, 5.412, 11.342], [6.614, 6.131, 14.993], [10.037, 9.18, 12.478], [10.053, 4.107, 17.472], [3.704, 5.427, 15.545], [1.768, 9.48, 15.828], [2.332, 6.254, 9.723], [0.223, 2.26, 13.45], [4.939, 3.135, 15.866], [1.035, 5.409, 15.393], [6.679, 0.821, 13.184], [3.593, 1.885, 19.288], [8.418, 7.173, 11.662], [9.184, 3.894, 19.768]]}, "run_times": ["melt and quench of 2 cells with the learned potential PET-MAD, 64 runs (162 atoms): 1,971 to 5,144 s each on 4 vCPUs (AMD EPYC, Intel Xeon).", "r²SCAN relaxation, 126 runs (162 atoms): 99 to 1,410 s each on 16 vCPUs (AMD EPYC, Intel Xeon).", "HSE06 single point, 4 runs (162 atoms): 381 to 1,614 s each on 16 vCPUs (AMD EPYC, Intel Xeon)."]}